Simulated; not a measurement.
{"film": "amorphous In–Ga–Zn oxide (In:Ga:Zn = 4:2:3)", "defect": "one added H", "method": "Plane-wave PAW DFT in VASP 6.6.1, with the potentials In_d, Ga_d_GW, Zn, O and H, at 450 eV, in a periodic amorphous cell of about 72 metal atoms, made self-consistent at the one k-point (¼, ¼, ¼). Each run begins with a rough one in PBEsol, which in a charged cell gives a BRMIX warning, as it starts from neutral atoms. Every run is a single point at a structure that r²SCAN relaxed in our DFT code, in a cell that a learned potential had quenched. A defect's structure is a minimum from a search about one site. It needn't be the lowest there, nor its charge the stable one. The cell has one defect for about 100 O, and a uniform background cancels any charge. Its O are matched to the perfect film's by the least movement, which also names any vacant site, and a distance from the defect is from the nearest of that site and its H. r²SCAN and LAK are meta-GGAs, and HSE06 is a screened hybrid. A quadrupole coupling, as NMR sees it, is C_Q = eQV_zz/h, where V_zz is the largest principal value in size of the electric field gradient at the nucleus, with the atoms at rest and no spin. η is that tensor's asymmetry, from 0 to 1, and near 1 the sign of C_Q means little. Q is 2.85783 for ²H, −25.58 for ¹⁷O, 772 for ¹¹⁵In, 107 for ⁷¹Ga and 122 for ⁶⁷Zn, in mb (Pyykkö, Mol. Phys. 116, 1328, 2018), the last good to 8%. The cores are frozen, so their polarisation is left out. The atoms described are any H, any hydroxyl's O, the nearest metal to any H on metal and, where electrons are trapped, the nearby metal or pair of metals whose spheres gain most s electrons in r²SCAN. Beside an H, those must also match the metals that hold the electrons in our DFT code. If that leaves no O or no metal, the most changed one is added, which is that within 4 Å whose 1s level the defect moves most, up or down. In, Ga and Zn count as bonded to O within 2.65, 2.35 and 2.5 Å, and to H within 2.45, 2.2 and 2.25, and H to O within 1.3.", "film's_making": "The film is modelled by 6 cubic, periodic and stoichiometric cells of 168 atoms, with no surface and no hydrogen of their own. A learned potential cooled each from a melt, at 10 K/ps from 1,900 to 700 K, at no pressure. 2 more of this film's cells were dropped for beginning to crystallise. r²SCAN relaxed the cells to zero pressure, though a cube keeps a shear stress of about 1 GPa, and aged them: it put a vacancy (neutral, and +2) or a proton at each O, or a hydride beside each metal atom, relaxed, undid that and relaxed again, and kept any form that was over 0.04 eV lower with no O–O or metal–metal bond. A wider search can still find lower ones. A sputtered or ALD film isn't made so, and its structure may differ.", "known_errors": "Against PySCF's r²SCAN with all electrons in 11 small molecules, the gradients at In, Ga and Zn were on average 10 to 12% too small with the usual potentials, and 2 to 4% with semicore ones, which free the next s and p shells. With either they were about 4% too small at O, and 3% too large at H. In four cells of amorphous InGaZnO₄, semicore potentials raised In's by 10%, Ga's by 9% and Zn's by 4%. No value here is corrected for that. In five defects' cells with the usual potentials, a cutoff of 600 eV or four k-points moved an element's in r²SCAN by under 1% on average. No larger cell was tried, and no second code has repeated a film.", "lab_check": "Against seven measured couplings of Zn, Ga and O in crystalline oxides and hydroxides, r²SCAN's median miss was 20%, which misses our bar of 15%, LAK's 20% and HSE06's 18%. r²SCAN's were 20 to 26% too small at three Ga, 43% at the one Zn, and up to 17% too large at three O. With semicore potentials, which we tried afterwards, its median miss was 18%. We found none at In or H, or in a film.", "series": "Quadrupole couplings: added H atoms in amorphous In–Ga–Zn oxide (In:Ga:Zn = 4:2:3)", "cell": {"name": "cell 5, site 151", "atoms_with_no_defect": "In32 Ga16 Zn24 O96", "side_Å": 12.91, "film's_density_g/cm³": 6.04}, "charge": "+1", "hydrogen_is": "a hydroxyl", "atoms_within_4_Å_of_the_defect_or_described_below,_by_their_numbers_in_this_cell,_xyz_in_Å": "H 168: 0.00 0.00 0.00; O 151: -0.19 0.83 -0.48; O 154: -1.36 -1.51 0.89; O 83: 2.01 -1.07 -0.68; In 30: -2.16 0.59 -1.27; In 24: 0.81 0.76 -2.46; Zn 48: 0.61 2.82 -0.29; O 159: -0.95 -0.36 -2.86; O 135: -2.85 1.21 0.67; In 31: 3.16 0.62 -0.05; O 161: 2.12 2.06 -1.30; In 8: -2.21 -0.17 2.38; O 90: -1.01 1.67 2.68; O 77: 2.65 0.76 2.05; Ga 47: -2.53 -2.40 -0.27; Zn 69: -0.36 -2.70 2.23; Zn 57: 1.00 1.87 2.84; O 106: 1.13 3.29 1.45; O 109: -0.91 3.56 -1.09; Zn 52: -0.69 -2.34 -2.98; O 85: -3.56 -0.98 -1.10; In 13: 2.47 -3.04 0.22", "nuclei": [{"nucleus": "²H of atom 168", "is": "a hydroxyl's H", "neighbours_(and_how_many_O_each_metal_has)": "nearest O at 0.976 and 2.22 Å; its O has In at 2.13 Å (5 O), Zn at 2.16 Å (4 O), In at 2.22 Å (5 O)", "C_Q_MHz": {"r²SCAN": 0.268, "LAK": 0.268, "HSE06": 0.27}, "η": {"r²SCAN": 0.03, "LAK": 0.03, "HSE06": 0.04}}, {"nucleus": "¹⁷O of atom 151", "is": "a hydroxyl's O", "neighbours_(and_how_many_O_each_metal_has)": "In at 2.13 Å (5 O), Zn at 2.16 Å (4 O), In at 2.22 Å (5 O); H at 0.976 Å", "from_the_defect_Å": 0.98, "in_the_perfect_film": "Zn at 1.96 Å (4 O), In at 2.02 Å (5 O), In at 2.08 Å (5 O)", "moved_from_there_Å": 0.32, "in_the_perfect_film_in_r²SCAN": {"C_Q_MHz": 3.74, "η": 0.5}, "C_Q_MHz": {"r²SCAN": -5.93, "LAK": -6.18, "HSE06": -5.93}, "η": {"r²SCAN": 0.4, "LAK": 0.36, "HSE06": 0.42}}, {"nucleus": "¹¹⁵In of atom 24", "is": "the most changed metal within 4 Å", "neighbours": "O at 2.06, 2.06, 2.12, 2.19 and 2.22 Å; nearest metal Zn at 3.00 Å", "from_the_defect_Å": 2.7, "in_the_perfect_film": "O at 2.08, 2.09, 2.10, 2.14 and 2.21 Å; nearest metal Zn at 2.98 Å", "moved_from_there_Å": 0.11, "in_the_perfect_film_in_r²SCAN": {"C_Q_MHz": -204, "η": 0.76}, "C_Q_MHz": {"r²SCAN": 117, "LAK": 117, "HSE06": 124}, "η": {"r²SCAN": 0.44, "LAK": 0.43, "HSE06": 0.43}}], "other_atoms_within_4_Å": {"columns": "the atom (and its neighbours), its distance from the defect in Å, C_Q in MHz in the perfect film in r²SCAN, the same here in r²SCAN, LAK and HSE06, and η here in r²SCAN", "rows": ["O 154 (InGaZn) 2.22 4.63 3.68 -3.50 3.81 0.99", "O 83 (In3) 2.37 3.81 3.24 3.06 3.35 0.85", "In 30 (5 O) 2.57 -239 93 91 96 0.50", "Zn 48 (4 O) 2.90 20.8 37.2 37.9 37.9 0.33", "O 159 (In2Zn2) 3.04 -1.52 -1.47 -1.40 1.55 0.94", "O 135 (In4) 3.17 2.06 2.46 2.33 2.57 0.25", "In 31 (5 O) 3.22 268 276 273 292 0.65", "O 161 (In2Zn2) 3.23 -2.59 -2.17 -2.09 -2.23 0.32", "In 8 (6 O) 3.25 -90 -98 -95 -103 0.21", "O 90 (In3Zn) 3.31 1.98 2.39 2.20 2.49 0.75", "O 77 (In2GaZn) 3.44 1.86 -1.94 -1.77 -2.08 0.94", "Ga 47 (4 O) 3.49 15.7 16.5 16.7 17.3 0.30", "Zn 69 (4 O, was 5 O) 3.52 -24.9 -28.3 -28.7 -29.2 0.75", "Zn 57 (5 O) 3.54 21.0 22.0 22.6 22.2 0.15", "O 106 (GaZn2) 3.77 4.23 4.39 4.06 4.55 0.38", "O 109 (GaZn2) 3.83 4.57 -3.10 -2.88 3.28 0.99", "Zn 52 (4 O) 3.85 -15.2 -14.4 -14.5 -14.9 0.32", "O 85 (InGa2) 3.86 3.82 3.58 3.37 3.74 0.54", "In 13 (6 O) 3.92 -175 -163 -161 -172 0.12"]}, "run_times": ["r²SCAN ground state, with core levels and field gradients, in VASP, 2 runs (168 to 169 atoms): 657 to 732 s each on 16 vCPUs (AMD EPYC).", "LAK ground state, with core levels and field gradients, in VASP (169 atoms): 938 s on 16 vCPUs (AMD EPYC).", "HSE06 ground state, with core levels and field gradients, in VASP (169 atoms): 2,880 s on 16 vCPUs (Intel Xeon)."]}